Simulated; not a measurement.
{"formula": "TeSe2", "space_group": "C2", "property": "band gap under pressure", "method": {"name": "r²SCAN+rVV10, from cells of slightly less and more volume with the shape and atoms relaxed, at 0 K", "program": "dft", "known_error": "In our tests of r²SCAN on nine mostly stiff crystals without moments, the gap's dE/d ln V was on average 1.0 eV from the measured one and its dE/dP 7 meV per GPa, though a soft crystal's error per GPa can be many times that."}, "notes": ["Its molecules, chains or layers are only weakly bound to one another, so the modulus, and any slope per GPa, is rough.", "The slopes leave out spin–orbit coupling, which can change them.", "The remaining notes are on the crystal's structure and ground state.", "Without spin–orbit coupling, a narrow gap in r²SCAN+rVV10 of a compound of Sb, Te, Hg or Tl can be too wide as well as too narrow."], "structure": {"cell": {"a": 7.6, "b": 4.257, "c": 5.345, "beta": 91.11}, "sites": [["Te", "2a", 0, 0, 0], ["Se", "4c", 0.1157, 0.6172, 0.6599]], "relaxed_in": "r²SCAN+rVV10", "starting_structure": "a calculated one from the Materials Project"}, "values": {"gap_slope_with_pressure_meV_per_GPa": -202, "gap_slope_with_log_volume_eV": 3.43, "least_direct_gap_slope_with_log_volume_eV": 4.18, "hydrostatic_bulk_modulus_GPa": 17.0}, "ground_state": {"method": "r²SCAN+rVV10", "program": "dft", "energy_above_hull_meV_per_atom": 0, "band_gap_eV": 0.76, "band_gap_with_spin_orbit_eV": 0.7, "magnetic_order": "none"}, "notes_on_the_results": {"notes": ["With 2% less and more volume (steps of 0.02 in ln V), and the shape and atoms relaxed, the pressure changes by +0.37 and −0.32 GPa, which is a bulk modulus of 17.0 GPa. Each 1% of volume changes a by 0.61%, b by 0.49% and c by −0.10%, and the angles too.", "The r²SCAN+rVV10 gap changes by −68 meV when squeezed and by +69 meV when stretched, so dE/d ln V is 3.43 eV and dE/dP is −201.6 meV per GPa.", "The least direct gap changes by −84 meV when squeezed and by +83 meV when stretched, so its dE/d ln V is 4.18 eV and its dE/dP is −245.8 meV per GPa."]}, "run_times": {"this_property": ["r²SCAN+rVV10 relaxation in a fixed cell, 7 runs (3 atoms, 480 k-points): from 5 s (1 step) to 13 s (5 steps) on 16 vCPUs (AMD EPYC), summing to 66 s.", "r²SCAN+rVV10 single point with band energies, 3 runs (3 atoms, 120 k-points, bands at 94 k-points): 6 to 10 s each on 4 vCPUs (AMD EPYC), summing to 26 s.", "Together these used 19 vCPU-minutes."]}}